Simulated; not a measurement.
{"formula": "YOF", "space_group": "R-3m", "property": "point defect", "of": {"defect": "interstitial H"}, "method": {"name": "r²SCAN supercell at one k-point, searched from several starting structures in PBEsol, corrected for its size, and set against HSE06's band edges, with the energies of the states that are stable or nearly so from a larger supercell of 132 atoms", "program": "VASP 6.6.1, with our DFT code for the band edges and the permittivity, and pydefect 0.10.1 for the correction", "known_error": "Hydrogen's levels were 0.07 eV from measured ones on average in eight semiconductors, though in wide gaps it came out deep where a shallow state is also seen; formation energies were 0.5 eV off for Schottky and Frenkel pairs, nearly all in halides, and a like calculation of neutral oxygen vacancies was 0.8 eV off; those tests had no larger supercell."}, "notes": ["Charges from +1 to −1 were calculated, in a supercell of 66 atoms whose images lie 10.0 Å apart. There, at one mean-value k-point, away from Γ, VASP relaxed 13 defect structures with PBEsol, and then, with r²SCAN, the best at each charge that the defect held. A relaxation stops, often at its first step in the second functional, once it is predicted to gain under 4 meV more in the first or 8 meV in the second, and that gain is counted. One that runs out of steps may have up to 50 meV left. The size correction (after Kumagai and Oba) uses a static permittivity of 11.7 to 12.5 by axis.", "Only its likeliest places were calculated, so a lower one may have been missed. Only the nearest neighbours are listed, so longer bonds may be left out. HSE06 often makes so wide a gap too narrow, by a few tenths of an eV or, in the widest, by over 2 eV, so levels may lie further from one edge or both than is given, and one just inside the true gap may be missed. The edges' error also passes into the formation energies of charged states, and of those with a shallow or localised carrier.", "The remaining notes are on the crystal's structure and ground state.", "The gap in r²SCAN is typically 20 to 30% too narrow, by our tests."], "values": {"host_band_gap_eV": 6.64, "stable_charges": [1, -1], "transition_levels": [{"charges": "+1/-1", "above_valence_band_eV": 3.88, "below_conduction_band_eV": 2.76}], "formation_energy_with_fermi_level_at_valence_band_top_eV": {"+1": -1.81, "-1": 5.96}, "formation_energy_with_fermi_level_in_mid_gap_eV": 1.51, "growth_for_these_energies": {"favours_the_defect": "most", "chemical_potentials_from_elements_at_0_K_eV": {"H": -0.71}, "in_equilibrium_with": ["H₂ gas at 1000 K and 1 bar"]}}, "structure": {"cell": {"a": 3.797, "c": 18.905}, "sites": [["Y", "6c", 0, 0, 0.2415], ["O", "6c", 0, 0, 0.1213], ["F", "6c", 0, 0, 0.3696]], "relaxed_in": "r²SCAN", "starting_structure": "a measured one from the Crystallography Open Database"}, "ground_state": {"method": "r²SCAN", "program": "our DFT code", "energy_above_hull_meV_per_atom": 0, "magnetic_order": "none"}, "notes_on_the_results": {"notes": ["Aligned by the mean electrostatic potential, HSE06's valence-band top lies 0.75 eV below r²SCAN's, and its conduction-band bottom 0.39 eV above r²SCAN's, whose gap is 5.50 eV with the supercell's settings. Unless it is said below, a deep level stays put while those edges move, so its depth changes by that edge's shift.", "With r²SCAN, VASP also relaxed the states that are stable or nearly so in a larger supercell, of 132 atoms whose images lie 12.8 Å apart, and corrected them likewise. That changed their energies by +0.02 eV at +1, 0.00 eV at 0 and 0.00 eV at −1. The results include those changes, while the structures and any other state's energy are the first cell's. Counting from the valence-band top, the first cell alone gave (+1/−1) at 3.89 eV.", "The level (+1/−1) takes more than one electron at once (negative U), and there the charge 0 lies 1.02 eV higher.", "At a charge of +1, it has 1 O at 0.98 Å. At a charge of −1, it has 6 O at 2.46 Å, 6 Y at 2.52 Å and 2 F at 2.52 Å.", "With the Fermi level at the valence-band top, the formation energy is 3.09 eV at a charge of 0. By these runs that charge is never stable.", "H₂ is taken as no richer than at 1000 K and 1 bar, and all else is at 0 K. Steam and hydrogen's other gaseous compounds are counted only as solids at 0 K, so in a crystal that hydrogen reduces easily the true formation energy is higher. With the Fermi level less than 1.81 eV above the valence-band top, or less than 0.68 eV below the conduction-band bottom, its energy is below zero, so it would form until it had pushed the Fermi level back."]}, "run_times": {"this_property": ["Our DFT code, r²SCAN single point (6 atoms, 108 k-points): 3 s on 4 vCPUs (AMD EPYC).", "Our DFT code, HSE06 single point with band energies (6 atoms, 64 k-points, bands at 4 k-points): 24 s on 16 vCPUs (Intel Xeon).", "Our DFT code, r²SCAN single point with band energies (6 atoms, 256 k-points, bands at 4 k-points): 3 s on 4 vCPUs (AMD EPYC).", "Our DFT code, r²SCAN DFPT Γ-point phonons, permittivity and Born charges with their ground state (6 atoms, 108 k-points, 108-point k-mesh for the density and further k-points of its own for the field's response): 9 s on 4 vCPUs (AMD EPYC).", "pydefect, finite-size charge corrections, 15 runs: 2 s each on 4 vCPUs (Intel Xeon), summing to 30 s.", "Its runs, timed or not, include those on the perfect crystal, and any on an element, but not those behind its hull of competing phases."]}}